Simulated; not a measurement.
{"formula": "Ta2NiGe", "space_group": "P-1", "property": "plasma frequency and Fermi velocity", "method": {"name": "r²SCAN", "program": "The DFT code and BoltzTraP2 26.3.1", "known_error": "In our tests on 28 metals, its plasma frequencies missed the measured ones by 13% in the median and were mostly too high, most of all in the magnets Fe and FeSn, at 1.7 and 2.6 times the measured."}, "notes": ["BoltzTraP2 interpolated the bands from 2347 irreducible k-points. The sums over the Fermi surface are at 300 K, without spin–orbit coupling. The plasma frequency is Drude's, unscreened. All electrons are taken to have one mean free path λ, which isn't calculated. Correlations that make electrons heavier are left out."], "structure": {"cell": {"a": 5.024, "b": 5.076, "c": 5.093, "alpha": 105.03, "beta": 104.15, "gamma": 90.8}, "sites": [["Ta", "2i", 0.152, 0.2693, 0.1136], ["Ta", "2i", 0.2489, 0.8611, 0.5161], ["Ni", "2i", 0.379, 0.8055, 0.0409], ["Ge", "2i", 0.2806, 0.3988, 0.6728]], "relaxed_in": "r²SCAN", "starting_structure": "a calculated one from the Alexandria database"}, "values": {"plasma_frequency_eV": 2.69, "rms_fermi_velocity_1e5_m_per_s": 2.52, "resistivity_times_mean_free_path_1e-16_ohm_m2": 18.7, "lowest_plasma_frequency_eV": 2.46, "highest_plasma_frequency_eV": 3.01, "resistivity_times_mean_free_path_along_best_axis_1e-16_ohm_m2": 15.3, "resistivity_times_mean_free_path_along_worst_axis_1e-16_ohm_m2": 22.2}, "ground_state": {"method": "r²SCAN", "program": "dft", "energy_above_hull_meV_per_atom": 65, "magnetic_order": "none"}, "notes_on_the_results": {"notes": ["The plasma frequency is 3.01 eV at 11° from [111], 2.56 at 13° from [1−10] and 2.46 at 16° from c, with a root mean square of 2.69. On their own k-mesh, these sums have 0.66 states per eV and atom at the Fermi level.", "The resistivity times λ is 15.3 × 10⁻¹⁶ Ω m² at 10° from [111], 19.8 at 7° from [1−11] and 22.2 at 11° from [10−1], with a harmonic mean of 18.7."]}, "run_times": {"this_property": ["r²SCAN single point with band energies, 6 runs (8 atoms, 384 k-points): from 14 s (bands at 320 k-points) to 24 s (bands at 1,173 k-points) on 16 vCPUs (AMD EPYC), summing to 1.9 min.", "BoltzTraP2, band interpolation and Boltzmann transport, 3 runs (8 atoms, 5 bands): from 4 s (316 irreducible k-points) to 19 s (2,347 irreducible k-points) on 4 vCPUs (Intel Xeon), summing to 28 s.", "Together these used 33 vCPU-minutes."]}}